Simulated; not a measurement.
{"formula": "Mg6Zn7", "space_group": "R-3m", "property": "electric field gradients and quadrupole couplings", "method": {"name": "r²SCAN", "program": "dft", "known_error": "In our tests on 74 crystals, 83 quadrupole couplings of various elements lay typically 10% from the measured ones, and within 25% four times in five, though small ones can be far off."}, "notes": ["The gradients are for atoms at rest. Vzz is the tensor's principal value of largest size. A coupling is the size of eQVzz/h, for the isotope's tabulated quadrupole moment Q (Stone, IAEA, INDC(NDS)-0833, 2021). A site's number counts its element's sites in the structure's order."], "caution": "Some of these results are doubtful; see the notes after them.", "structure": {"cell": {"a": 5.149, "c": 29.175}, "sites": [["Mg", "6c", 0, 0, 0.1665], ["Mg", "6c", 0, 0, 0.3493], ["Mg", "6c", 0, 0, 0.4514], ["Zn", "3a", 0, 0, 0], ["Zn", "18h", 0.1653, 0.8347, 0.7408]], "relaxed_in": "r²SCAN", "starting_structure": "a calculated one from the Alexandria database"}, "values": {"sites": {"Mg1": {"Vzz_1e21_V_per_m2": 0.42, "asymmetry": 0.0, "isotope": "25Mg", "quadrupole_coupling_size_MHz": 2.02, "highest_NQR_line_MHz": 0.605}, "Mg2": {"Vzz_1e21_V_per_m2": 0.12, "asymmetry": 0.0, "isotope": "25Mg", "quadrupole_coupling_size_MHz": 0.569, "highest_NQR_line_MHz": 0.171}, "Mg3": {"Vzz_1e21_V_per_m2": null}, "Zn1": {"Vzz_1e21_V_per_m2": -0.81, "asymmetry": 0.0, "Vzz_axis": "along c", "isotope": "67Zn", "quadrupole_coupling_size_MHz": 2.4, "highest_NQR_line_MHz": 0.719}, "Zn2": {"Vzz_1e21_V_per_m2": 2.33, "asymmetry": 0.62, "Vzz_axis": "at 85° to its shortest bond (to Zn)", "isotope": "67Zn", "quadrupole_coupling_size_MHz": 6.88, "highest_NQR_line_MHz": 1.94}}}, "ground_state": {"method": "r²SCAN", "program": "dft", "energy_above_hull_meV_per_atom": 17, "magnetic_order": "none"}, "notes_on_the_results": {"notes": ["In 10²¹ V/m², Vzz comes out as −0.06 (asymmetry 0.00) at Mg3. That isn't given as a value, since it changes much with the k-points.", "At Zn1, a coarser mesh of k-points changes the gradient by 13%.", "At Mg1 and Mg2, a coarser mesh of k-points may change the gradient by up to a quarter, or by 0.04 × 10²¹ V/m² where it is small."]}, "run_times": {"this_property": ["r²SCAN single point with electric field gradients (13 atoms, 1,323 k-points): 14 s on 16 vCPUs (AMD EPYC).", "r²SCAN single point with electric field gradients (13 atoms, 400 k-points): 21 s on 4 vCPUs (AMD EPYC).", "Together these used 5.1 vCPU-minutes."]}}